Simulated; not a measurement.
{"formula": "Ba8RhPtAu2", "space_group": "P2/m", "property": "Mössbauer parameters", "of": {"nucleus": "197Au"}, "method": {"name": "r²SCAN", "program": "dft", "known_error": "Those of linear gold(I) were 11 to 38% too small, and those of square-planar gold(III) up to 1.9 mm/s off, most of all where the measured one is near zero."}, "notes": ["Spin–orbit coupling is left out, which can move the gradients at and beside Pt and Au. In our tests it moved some heavy elements' by next to nothing, and Bi's in Bi₂Se₃ by over half.", "The line was fitted to shifts from −1.47 to +2.45 mm/s, so one outside that range may be further off."], "structure": {"cell": {"a": 7.583, "b": 9.415, "c": 7.659, "beta": 90.56}, "sites": [["Ba", "2m", 0.2714, 0, 0.2973], ["Ba", "2n", 0.2789, 0.5, 0.3038], ["Ba", "4o", 0.2031, 0.2449, 0.8201], ["Rh", "1a", 0, 0, 0], ["Pt", "1b", 0, 0.5, 0], ["Au", "2l", 0.5, 0.2479, 0.5]], "relaxed_in": "r²SCAN", "starting_structure": "a calculated one from the Alexandria database"}, "values": {"sites": {"Au": {"isomer_shift_mm_per_s": null, "quadrupole_splitting_mm_per_s": 0.84, "Vzz_1e21_V_per_m2": 7.63, "asymmetry": 0.47, "Vzz_axis": "along b"}}}, "ground_state": {"method": "r²SCAN", "program": "dft", "energy_above_hull_meV_per_atom": 0, "magnetic_order": "none"}, "notes_on_the_results": {"notes": ["The parameters are for atoms at rest. Velocities are for the γ ray of 77.3 keV. The splitting has the sign of eQVzz, for the ground level's tabulated quadrupole moment Q of +547 mb (Stone, IAEA, INDC(NDS)-0833, 2021).", "At Au the isomer shift comes out as +8.66 mm/s.", "By Löwdin's projections in the DFT code, Au's d orbitals hold 9.71 electrons, and dxy + dx²−y² − (dxz + dyz)/2 − dz² is 0.00, with z along the axis of Vzz. These counts move charge from anions to cations, so they compare only between sites with like neighbours, and to about 0.03 electron. A positive imbalance makes Vzz more positive, but uneven p orbitals, which aren't counted, often outweigh it.", "The isomer shift is against a source in Pt, from the density at the nucleus by a straight line that is fitted to the measured shifts of 12 sites. It misses those by nearly a fifth of their range, so the shift isn't given as a value."]}, "run_times": {"this_property": ["r²SCAN single point with electric field gradients (12 atoms, 360 k-points): 2.2 min on 4 vCPUs (Intel Xeon).", "r²SCAN single point with electric field gradients on a coarser k-mesh as a check (12 atoms, 160 k-points): 2.2 min on 4 vCPUs (Intel Xeon).", "r²SCAN single point (12 atoms, 160 k-points): 26 s on 16 vCPUs (AMD EPYC).", "Together these used 25 vCPU-minutes."]}}